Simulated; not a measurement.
{"formula": "KBrF4", "space_group": "I4/mcm", "property": "infrared spectrum", "method": {"name": "r²SCAN, from the harmonic vibrations at Γ and the Born charges", "program": "dft", "known_error": "In our tests of r²SCAN on 200 measured infrared and Raman lines of 41 crystals, half of the frequencies were within 1.6% and nine in ten within 7%, soft ones worst, but no intensity was compared with a measurement."}, "notes": ["By symmetry, the optical modes are 2A1g + B1g + 2B2g + 4Eg, seen in Raman spectra alone; 3A2u + 5Eu, seen in infrared spectra alone; and A1u + 2A2g + 3B1u + B2u, seen in neither.", "Only a few kinds of bond are examined in naming a mode's motion, so it may also stretch others.", "The lines are at their harmonic, transverse frequencies. Stability away from Γ wasn't calculated. Intensities are areas, averaged over directions and for a mole of the formula as it's written. A relative one has the largest as 100, and is null where symmetry forbids the line. Brackets give the direction of the field that is absorbed. Only the main shares of the kinetic energy are given.", "The remaining notes are on the crystal's structure and ground state.", "The gap of a halide in r²SCAN is typically 25 to 35% too narrow, by our tests."], "caution": "Some of these results are doubtful; see the notes after them.", "values": {"infrared_active_lines": 8, "strongest_line_cm-1": 444, "its_intensity_km_per_mol": 653, "total_intensity_km_per_mol": 1585, "highest_polar_longitudinal_frequency_cm-1": 581, "lines": [{"frequency_cm-1": 75, "symmetry": "Eg", "relative_intensity": null, "raman_active": true, "kinetic_energy": "F 98%", "motion": "turns BrF₄ groups"}, {"frequency_cm-1": 75, "symmetry": "B1u", "relative_intensity": null, "raman_active": false, "kinetic_energy": "Br 54%, F 46%", "motion": "shifts BrF₄ groups"}, {"frequency_cm-1": 77, "symmetry": "Eu (⊥ c)", "relative_intensity": 3, "raman_active": false, "kinetic_energy": "Br 47%, F 43%", "motion": "shifts BrF₄ groups"}, {"frequency_cm-1": 78, "symmetry": "A2g", "relative_intensity": null, "raman_active": false, "kinetic_energy": "K 57%, F 43%"}, {"frequency_cm-1": 117, "symmetry": "B1g", "relative_intensity": null, "raman_active": true, "kinetic_energy": "F 100%", "motion": "turns BrF₄ groups"}, {"frequency_cm-1": 119, "symmetry": "Eg", "relative_intensity": null, "raman_active": true, "kinetic_energy": "F 80%, K 20%", "motion": "turns BrF₄ groups"}, {"frequency_cm-1": 130, "symmetry": "A2u (∥ c)", "relative_intensity": 15, "raman_active": false, "kinetic_energy": "K 79%"}, {"frequency_cm-1": 140, "symmetry": "Eu (⊥ c)", "relative_intensity": 10, "raman_active": false, "kinetic_energy": "K 68%, Br 20%"}, {"frequency_cm-1": 147, "symmetry": "Eg", "relative_intensity": null, "raman_active": true, "kinetic_energy": "K 79%, F 21%"}, {"frequency_cm-1": 154, "symmetry": "A2g", "relative_intensity": null, "raman_active": false, "kinetic_energy": "F 57%, K 43%", "motion": "turns BrF₄ groups"}, {"frequency_cm-1": 179, "symmetry": "Eu (⊥ c)", "relative_intensity": 1, "raman_active": false, "kinetic_energy": "F 89%", "motion": "bends BrF₄ groups"}, {"frequency_cm-1": 180, "symmetry": "A2u (∥ c)", "relative_intensity": 0, "raman_active": false, "kinetic_energy": "F 89%", "motion": "bends BrF₄ groups"}, {"frequency_cm-1": 181, "symmetry": "B1u", "relative_intensity": null, "raman_active": false, "kinetic_energy": "F 95%", "motion": "bends BrF₄ groups"}, {"frequency_cm-1": 206, "symmetry": "B2u", "relative_intensity": null, "raman_active": false, "kinetic_energy": "F 100%", "motion": "bends BrF₄ groups"}, {"frequency_cm-1": 223, "symmetry": "B2g", "relative_intensity": null, "raman_active": true, "kinetic_energy": "F 100%", "motion": "bends BrF₄ groups"}, {"frequency_cm-1": 226, "symmetry": "A1u", "relative_intensity": null, "raman_active": false, "kinetic_energy": "F 100%", "motion": "bends BrF₄ groups"}, {"frequency_cm-1": 234, "symmetry": "A1g", "relative_intensity": null, "raman_active": true, "kinetic_energy": "F 100%", "motion": "bends BrF₄ groups"}, {"frequency_cm-1": 320, "symmetry": "Eu (⊥ c)", "relative_intensity": 20, "raman_active": false, "kinetic_energy": "F 58%, Br 41%", "motion": "bends BrF₄ groups"}, {"frequency_cm-1": 426, "symmetry": "Eg", "relative_intensity": null, "raman_active": true, "kinetic_energy": "F 100%", "motion": "stretches Br–F antisymmetrically"}, {"frequency_cm-1": 432, "symmetry": "B1u", "relative_intensity": null, "raman_active": false, "kinetic_energy": "F 58%, Br 42%", "motion": "stretches Br–F antisymmetrically"}, {"frequency_cm-1": 444, "symmetry": "Eu (⊥ c)", "relative_intensity": 100, "raman_active": false, "kinetic_energy": "F 59%, Br 41%", "motion": "stretches Br–F antisymmetrically"}, {"frequency_cm-1": 459, "symmetry": "A2u (∥ c)", "relative_intensity": 94, "raman_active": false, "kinetic_energy": "F 58%, Br 41%", "motion": "stretches Br–F antisymmetrically"}, {"frequency_cm-1": 513, "symmetry": "A1g", "relative_intensity": null, "raman_active": true, "kinetic_energy": "F 100%", "motion": "stretches Br–F symmetrically"}, {"frequency_cm-1": 514, "symmetry": "B2g", "relative_intensity": null, "raman_active": true, "kinetic_energy": "F 100%", "motion": "stretches Br–F symmetrically"}]}, "structure": {"cell": {"a": 6.17, "c": 11.058}, "sites": [["K", "4a", 0, 0, 0.25], ["Br", "4d", 0, 0.5, 0], ["F", "16l", 0.1551, 0.6551, 0.1226]], "relaxed_in": "r²SCAN", "starting_structure": "a measured one from the Crystallography Open Database"}, "ground_state": {"method": "r²SCAN", "program": "dft", "energy_above_hull_meV_per_atom": 0, "magnetic_order": "none"}, "notes_on_the_results": {"notes": ["The second strongest line, at 459 cm⁻¹, is 94% as strong as the strongest, so a small error could make them change places.", "The Born charges, as means over directions and each element's atoms, are 1.29 for K, 2.94 for Br and −1.06 for F. A line's dipole needn't follow from the mean Born charges, since their principal values run from 1.06 to 3.98 for Br and from −2.18 to −0.44 for F.", "The remaining notes are on the crystal's structure and ground state.", "Learned potentials relaxed some other structures of this formula and put them higher, and DFT didn't calculate them, so one may still be lower."]}, "run_times": {"this_property": ["r²SCAN DFPT Γ-point phonons, permittivity and Born charges with their ground state (12 atoms, 75 k-points, further k-points of its own for the field's response): 19 s on 16 vCPUs (AMD EPYC)."]}}